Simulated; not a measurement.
{"formula": "Bi2S3", "space_group": "Pnma", "property": "the phonon spectrum, its stability, and the vibrational entropy and zero-point energy", "method": {"name": "harmonic phonons, starting from the crystal as relaxed in r²SCAN+rVV10", "program": "dft", "settings": {"functional": "PBEsol"}, "run_in": "PBEsol", "as_run": ["The crystal was first relaxed again in that method, from 25.09 to 24.26 Å³ per atom. That method has no dispersion forces, so the low modes that move whole layers, chains or molecules are unsure.", "The LO–TO splitting is from Born charges and ε∞ found by perturbation theory with PBEsol."], "by_quantity": ["standard entropy: PBEsol, harmonic, at 298 K, on the crystal relaxed again in that", "heat capacity: PBEsol, harmonic, at constant volume, at 298 K, on the crystal relaxed again in that", "highest phonon at Γ without LO–TO splitting: PBEsol, harmonic, on the crystal relaxed again in that"], "in_general": "Force constants come from frozen waves, after relaxing the crystal again if the functional is another, and the LO–TO splitting from Born charges. Anharmonicity is left out, so a structure that heat keeps stable can have imaginary modes. Soft modes depend strongly on the cell, and therefore on the functional. Nine in ten simple crystals' entropies lie within 6% of measured ones (76 tests; CRC Handbook; Robie and Hemingway, 1995). The DFT code gives the forces and Born charges. Our own scripts find the force constants and frequencies at the calculated wavevectors. phonopy interpolates between them, and the scripts sum over its modes."}, "notes": ["Dispersion: every mode's frequency in cm⁻¹ along three lines from Γ, in the reciprocal axes of the conventional cell, up to the wave that doubles the primitive cell. A point with * is interpolated. At ζ = 0 the modes have the field of a long wave along that line. On a superlattice under 10 Å across, a low mode with * can be off by half or more, as one was in HfVGe."], "caution": "Some of these results are doubtful; see the notes after them.", "structure": {"cell": {"a": 11.361, "b": 3.987, "c": 11.076}, "sites": [["Bi", "4c", 0.0132, 0.25, 0.1742], ["Bi", "4c", 0.3393, 0.25, 0.9672], ["S", "4c", 0.0491, 0.25, 0.6286], ["S", "4c", 0.2141, 0.25, 0.3067], ["S", "4c", 0.3784, 0.25, 0.5573]], "relaxed_in": "r²SCAN+rVV10", "starting_structure": "a measured one from the Crystallography Open Database"}, "values": {"has_no_imaginary_phonon_by_PBEsol": true, "lowest_optical_phonon_at_Γ_(negative_if_imaginary)_by_PBEsol_in_cm⁻¹": 22, "highest_phonon_at_Γ_without_the_LO_shift_by_PBEsol_in_cm⁻¹": 289, "lowest_phonon_among_the_waves_that_double_the_cell_(negative_if_imaginary)_by_PBEsol_in_cm⁻¹": 16, "most_imaginary_phonon_(negative_or_0_if_there_is_none)_by_PBEsol_in_cm⁻¹": 0, "top_of_the_phonon_spectrum_by_PBEsol_in_cm⁻¹": 289, "mean_phonon_frequency_by_PBEsol_in_cm⁻¹": 152, "ratio_of_the_lowest_phonon_gap's_upper_edge_to_its_lower_(1_if_there_is_no_gap)_by_PBEsol": 1, "zero-point_energy_by_PBEsol_in_meV_per_atom": 28.3, "vibrational_entropy_at_298_K_by_PBEsol_in_J/(K·mol_of_atoms)": 38.4, "harmonic_heat_capacity_at_298_K_by_PBEsol_in_J/(K·mol_of_atoms)": 23.6}, "notes_on_the_results": {"notes": ["Harmonic phonons with PBEsol, by frozen waves at 8 distinct wavevectors, interpolated by phonopy from a superlattice that is at least 7 Å across. The crystal was first relaxed again in that method, from 25.09 to 24.26 Å³ per atom. That method has no dispersion forces, so the low modes that move whole layers, chains or molecules are unsure. The LO–TO splitting is from Born charges and ε∞ found by perturbation theory with PBEsol.", "Structure in PBEsol: {\"group\": \"Pnma\", \"cell\": {\"a\": 11.179, \"b\": 3.965, \"c\": 10.946}, \"sites\": [[\"Bi\", \"4c\", 0.0085, 0.25, 0.1754], [\"Bi\", \"4c\", 0.3347, 0.25, 0.9695], [\"S\", \"4c\", 0.0493, 0.25, 0.6295], [\"S\", \"4c\", 0.2174, 0.25, 0.3059], [\"S\", \"4c\", 0.377, 0.25, 0.5566]]} Neighbours: Bi1 has 7 S at 2.69 to 3.26 Å. Bi2 has 7 S at 2.63 to 3.23 Å. S1 has 5 Bi (1 at 2.63, 2 at 2.95 and 2 at 2.98 Å). S2 has 4 Bi (2 at 2.73, 1 at 2.74 and 1 at 3.26 Å). S3 has 5 Bi (2 at 2.69, 1 at 2.93 and 2 at 3.23 Å). The shortest Bi–Bi distance is 3.97 Å.", "Stability: no mode is imaginary at the wavevectors that were calculated. Between them the interpolation dips to 6i cm⁻¹ in a few modes, which is probably its own error.", "At Γ the optical modes are at 22, 28, 32, 35, 38, 40, 45, 47, 49, 53, 54, 54, 60, 62, 71, 80, 84, 85, 86, 98, 106, 114, 118, 129, 138, 169, 178, 181, 181, 182, 182, 190, 192, 195, 197, 202, 202, 211, 212, 212, 212, 212, 222, 224, 231, 234, 235, 235, 250, 253, 258, 260, 267, 268, 274, 276 and 289 cm⁻¹. That is without the field of a longitudinal wave, which raises no mode above the highest. No mode elsewhere is higher.", "On the zone's boundary, where a wave doubles the cell, the lowest mode at each point is 16 cm⁻¹ at q = (1/2, 0, 0), 26 cm⁻¹ at q = (0, 0, 1/2), 27 cm⁻¹ at q = (1/2, 0, 1/2), 43 cm⁻¹ at q = (0, 1/2, 0), 44 cm⁻¹ at q = (1/2, 1/2, 0), 44 cm⁻¹ at q = (0, 1/2, 1/2) and 47 cm⁻¹ at q = (1/2, 1/2, 1/2). The softest has 84% of its kinetic energy on Bi and 16% on S, and moves the atoms mostly along b. Bi moves furthest. Here q is in the reciprocal axes of the conventional cell.", "The spectrum has no gap wider than 6 cm⁻¹.", "The mean frequency is 152 cm⁻¹. By element it is 73 for Bi and 205 for S. At 298 K the root-mean-square displacement along one axis, averaged over all directions, is 0.127 Å for Bi and 0.112 Å for S. No displacement here counts as a value, and each may be far off, since they rest on the longest waves, which the interpolation makes too soft.", "The zero-point energy is 28.3 meV per atom, and the vibrational free energy, with it, is −37 meV per atom at 298 K, −186 at 600 K and −444 at 1000 K. At 298 K the entropy is 38.4 and the heat capacity at constant volume 23.6 J/(K·mol of atoms), which is 95% of 3R. These leave out anharmonicity and thermal expansion.", "Along (ζ, 0, 0), ζ = 0: 0 (×3), 22, 30, 32, 35, 38, 40, 45, 47, 49, 53, 54, 54, 60, 65, 71, 80, 84, 85, 86, 98, 106, 114, 118, 129, 138, 169, 178, 181, 182, 182, 190, 192, 195, 197, 202, 202, 204, 212, 212, 212, 212, 222, 224, 229, 234, 235, 235, 241, 250, 253, 258, 260, 268, 272, 274, 281, 289; ζ = 1/4*: 9, 13, 19, 21, 28, 33, 35, 37, 40, 43, 48, 48, 53, 54, 54, 57, 65, 75, 79, 82, 83, 88, 99, 105, 116, 121, 126, 135, 171, 178, 178, 181, 185, 190, 191, 197, 198, 199, 201, 202, 212, 212, 213, 215, 222, 224, 231, 234, 234, 235, 242, 249, 253, 257, 258, 264, 275, 275, 282, 288; ζ = 1/2: 16 (×2), 22 (×2), 34 (×2), 36 (×2), 39 (×2), 48 (×2), 53 (×2), 53 (×2), 72 (×2), 79 (×2), 86 (×2), 102 (×2), 121 (×2), 128 (×2), 174 (×2), 179 (×2), 190 (×2), 191 (×2), 199 (×2), 202 (×2), 212 (×2), 215 (×2), 223 (×2), 234 (×2), 235 (×2), 245 (×2), 254 (×2), 259 (×2), 277 (×2), 285 (×2).", "Along (0, ζ, 0), ζ = 0: 0 (×3), 22, 28, 32, 35, 38, 40, 45, 47, 52, 53, 54, 54, 60, 62, 71, 80, 84, 85, 86, 98, 106, 118, 129, 138, 169, 178, 181, 181, 182, 182, 190, 192, 195, 197, 199, 202, 208, 211, 212, 212, 212, 222, 224, 231, 234, 235, 235, 250, 253, 254, 258, 260, 267, 268, 274, 276, 289; ζ = 1/4*: 25, 28, 30, 35, 40, 47, 51, 53, 55, 57, 61, 64, 66, 67, 67, 69, 74, 78, 84, 87, 89, 93, 95, 96, 142, 145, 167, 168, 172, 174, 175, 178, 184, 187, 189, 200, 205, 206, 208, 210, 211, 213, 213, 218, 220, 221, 225, 226, 227, 230, 235, 236, 247, 250, 254, 260, 263, 263, 266, 273; ζ = 1/2: 43 (×2), 47 (×2), 49 (×2), 53 (×2), 55 (×2), 55 (×2), 57 (×2), 60 (×2), 80 (×2), 90 (×2), 100 (×2), 104 (×2), 139 (×2), 142 (×2), 159 (×2), 175 (×2), 186 (×2), 190 (×2), 203 (×2), 211 (×2), 215 (×2), 216 (×2), 217 (×2), 222 (×2), 234 (×2), 235 (×2), 246 (×2), 259 (×2), 263 (×2), 268 (×2).", "Along (0, 0, ζ), ζ = 0: 0 (×3), 22, 28, 32, 35, 38, 40, 45, 47, 49, 53, 54, 54, 62, 64, 71, 80, 85, 86, 92, 98, 106, 114, 129, 138, 169, 171, 178, 181, 181, 182, 190, 192, 195, 197, 202, 202, 211, 212, 212, 212, 212, 222, 224, 225, 231, 234, 235, 250, 253, 256, 258, 261, 267, 268, 274, 276, 289; ζ = 1/4*: 14, 16, 23, 25, 32, 35, 35, 36, 37, 45, 45, 46, 53, 55, 55, 62, 63, 67, 73, 83, 88, 89, 104, 108, 116, 126, 144, 166, 170, 173, 178, 180, 190, 191, 192, 193, 193, 202, 204, 205, 212, 213, 214, 218, 222, 223, 227, 230, 234, 235, 251, 252, 255, 257, 260, 266, 270, 273, 278, 287; ζ = 1/2: 26 (×2), 26 (×2), 36 (×2), 39 (×2), 41 (×2), 43 (×2), 50 (×2), 56 (×2), 63 (×2), 77 (×2), 87 (×2), 108 (×2), 121 (×2), 156 (×2), 174 (×2), 175 (×2), 190 (×2), 190 (×2), 198 (×2), 206 (×2), 215 (×2), 216 (×2), 222 (×2), 228 (×2), 236 (×2), 252 (×2), 254 (×2), 262 (×2), 272 (×2), 283 (×2)."], "on_the_method": {"caveats": ["Harmonic phonons with PBEsol, by frozen waves at 8 distinct wavevectors, interpolated by phonopy from a superlattice that is at least 7 Å across. The crystal was first relaxed again in that method, from 25.09 to 24.26 Å³ per atom. That method has no dispersion forces, so the low modes that move whole layers, chains or molecules are unsure.", "Stability: no mode is imaginary at the wavevectors that were calculated. Between them the interpolation dips to 6i cm⁻¹ in a few modes, which is probably its own error."]}}, "run_times": {"this_calculation": ["PBEsol single point, 22 runs (20 atoms): from 6 s (20 k-points) to 44 s (48 k-points) on 4 vCPUs (Intel Xeon), summing to 14 min.", "PBEsol single point, 62 runs (40 atoms, 24 k-points): 18 to 74 s each on 16 vCPUs (Intel Xeon), summing to 39 min.", "PBEsol relaxation (20 atoms, 20 k-points, 10 steps): 1.7 min on 4 vCPUs (Intel Xeon).", "PBEsol relaxation (20 atoms, 90 k-points, 4 steps): 54 s on 16 vCPUs (Intel Xeon).", "PBEsol single point with band energies, 2 runs (20 atoms, 20 k-points): 11 s (bands at 39 k-points) and 22 s (bands at 59 k-points) on 16 vCPUs (Intel Xeon).", "PBEsol single point with band energies, 3 runs (20 atoms, 20 k-points): from 17 s (bands at 10 k-points) to 29 s (bands at 22 k-points) on 4 vCPUs (Intel Xeon), summing to 65 s.", "PBEsol DFPT permittivity and Born charges with their ground state, 2 runs (20 atoms): 6.0 min (48 k-points, 256-point k-mesh for the field's response in a reduced basis) and 8.5 min (216 k-points, 864-point k-mesh for the field's response in a reduced basis) on 16 vCPUs (AMD EPYC).", "phonopy, phonon spectrum and thermal properties from given force constants (20 atoms): 3 s on 4 vCPUs (AMD EPYC).", "phonopy, phonon dispersion from given force constants (20 atoms): 1 s on 4 vCPUs (AMD EPYC).", "Together these used 16 vCPU-hours."]}}